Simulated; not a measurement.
{"formula": "Li2GeF6", "space_group": "P4_2/mnm", "property": "Seebeck coefficient against doping and temperature", "of": {"carriers": "holes"}, "method": {"name": "Boltzmann equation at a constant relaxation time, on HSE06's bands with spin–orbit coupling, as our own script fitted them to its levels and r²SCAN's", "program": "The DFT code and BoltzTraP2 26.3.1", "known_error": "In our only tests with gaps over 1 eV in r²SCAN, on three oxides and TiCoSb, whose gaps reach 2.2 eV, it fell short of all 14 measured coefficients, typically by a third. Our checks add no k-points between the lines that a note describes, so a value can occasionally be off by several times what they show, above all where many bands cross near an edge, as in a supercell."}, "notes": ["Each mass is that of one parabolic band with as many holes and the same conductivity or Seebeck coefficient.", "The values without an axis are for grains of all orientations side by side.", "While one sign of carrier conducts, the coefficient depends on how the relaxation time changes with energy, and not on its length. The second set of values has scattering in proportion to the density of states, which in doped crystals missed measurements by more, nearly always falling short, and sometimes had the wrong sign.", "Doping only moves the Fermi level in the static crystal's bands, which is crude at 10²¹ per cm³. Phonon drag and polarons are left out, and whether the crystal can be so doped or so heated isn't calculated.", "The remaining notes are on the crystal's structure and ground state.", "The gap of a halide in r²SCAN is typically 25 to 35% too narrow, by our tests."], "caution": "Some of these results are doubtful; see the notes after them.", "structure": {"cell": {"a": 4.558, "c": 8.756}, "sites": [["Li", "4e", 0, 0, 0.3384], ["Ge", "2a", 0, 0, 0], ["F", "4f", 0.2805, 0.2805, 0], ["F", "8j", 0.3096, 0.3096, 0.3493]], "relaxed_in": "r²SCAN", "starting_structure": "a calculated one from the Materials Project"}, "values": {"net_doping_per_cm3": [1e+18, 1e+19, 1e+20, 1e+21], "seebeck_coefficient_microvolt_per_K": {"300 K": [657, 459, 266, 103], "600 K": [758, 560, 363, 179], "900 K": [817, 619, 421, 230]}, "seebeck_coefficient_with_scattering_by_density_of_states_microvolt_per_K": {"300 K": [597, 400, 207, 48], "600 K": [689, 490, 294, 110], "900 K": [747, 549, 351, 160]}, "seebeck_coefficient_by_axis_microvolt_per_K": {"a": {"300 K": [660, 462, 269, 109], "600 K": [764, 565, 369, 185], "900 K": [824, 625, 428, 236]}, "c": {"300 K": [650, 452, 257, null], "600 K": [740, 542, 345, 160], "900 K": [796, 597, 400, 208]}}, "conductivity_over_relaxation_time_1e18_per_ohm_m_s": {"300 K": [0.0068, 0.068, 0.66, 5.5], "600 K": [0.005, 0.05, 0.49, 4.4], "900 K": [0.0036, 0.036, 0.36, 3.3]}, "conductivity_over_relaxation_time_by_axis_1e18_per_ohm_m_s": {"a": {"300 K": [0.0073, 0.073, 0.72, 6.1], "600 K": [0.0056, 0.056, 0.55, 5.0], "900 K": [0.0042, 0.042, 0.41, 3.8]}, "c": {"300 K": [0.0057, 0.057, 0.55, 4.2], "600 K": [0.0038, 0.038, 0.37, 3.1], "900 K": [0.0025, 0.025, 0.25, 2.2]}}, "fermi_level_below_the_valence_band_top_eV": {"300 K": [-0.13, -0.07, -0.01, 0.08], "600 K": [-0.33, -0.21, -0.09, 0.04], "900 K": [-0.57, -0.39, -0.21, -0.02]}, "conductivity_mass_in_electron_masses": {"300 K": [4.1, 4.2, 4.2, 5.1], "600 K": [5.6, 5.6, 5.7, 6.5], "900 K": [7.8, 7.8, 7.9, 8.6]}, "seebeck_mass_in_electron_masses": {"300 K": [3.6, 3.6, 3.6, 3.7], "600 K": [3.9, 3.9, 3.9, 4.0], "900 K": [4.1, 4.1, 4.1, 4.1]}, "highest_power_factor_over_relaxation_time_1e10_W_per_m_K2_s": {"300 K": 6.4, "600 K": 14, "900 K": 17}, "doping_at_that_power_factor_per_cm3": {"300 K": 5e+20, "600 K": 1e+21, "900 K": 1e+21}, "seebeck_coefficient_at_that_power_factor_microvolt_per_K": {"300 K": 148, "600 K": 179, "900 K": 230}, "gap_of_these_bands_eV": 8.81}, "ground_state": {"method": "r²SCAN", "program": "dft", "energy_above_hull_meV_per_atom": 0, "magnetic_order": "none"}, "notes_on_the_results": {"notes": ["The bands are r²SCAN's, corrected by a fit to HSE06's own levels at 37 k-points. Near the edges the fit misses a point that is left out of it by about 2 meV, on average.", "The bands have a gap of 8.81 eV, against a gap of 7.25 eV in r²SCAN with spin–orbit coupling.", "Within 0.3 eV of their top, the valence bands have maxima at Γ (one valley).", "The sums count the calculated bands' states within 1.2 eV of the band edges, with BoltzTraP2's limit on the Fermi function's argument (fd._FD_XMAX) set to 60. For the second set, our script finds the mean squared velocity at each energy in bins of 0.005 meV, on up to eight randomly shifted k-meshes.", "BoltzTraP2 interpolated the bands from 167 k-points that symmetry leaves distinct, and misses further points near the edges by about 1 meV. The crystal's lattice planes lie up to 8.8 Å apart, so each k-point near a band edge was put on a line of 12 across the zone, at right angles to those planes. As a check, the sums were repeated with lines of half as many, and with a Fourier series that is smoother from one line to the next, each time with other random shifts. That changes the given tables of Seebeck coefficients and conductivities by 5% or less, with a coefficient's size taken as at least 86 μV/K and at most 500. Any that it changes by over 5%, or doesn't give, is null, as is an axis's coefficient wherever its conductivity is. So is any mass or power factor that rests on one, or itself changes by over 10%, or whose best doping isn't settled.", "The highest power factor is sought among the dopings of 10¹⁷ to 10²¹ per cm³ that give the coefficient the carriers' own sign, and leave the Fermi level within 0.5 eV of the gap. At 600 and 900 K it is still rising at one of those limits."]}, "run_times": {"this_property": ["r²SCAN+SOC single point with band energies, 4 runs (18 atoms, 75 k-points): from 6 s (bands at 3 k-points) to 14 s (bands at 43 k-points) on 16 vCPUs (Intel Xeon), summing to 39 s.", "Gaussian-process model of a hybrid's correction to the bands, 3 runs: 1 to 2 s each on 4 vCPUs, summing to 4 s.", "HSE06+SOC single point with band energies, 2 runs (18 atoms, 18 k-points, light settings): 89 s (bands at 13 k-points) and 91 s (bands at 18 k-points) on 16 vCPUs (Intel Xeon).", "r²SCAN+SOC single point with band energies (18 atoms, 75 k-points, bands at 117 k-points): 32 s on 16 vCPUs (Intel Xeon).", "BoltzTraP2, band interpolation and Boltzmann transport, 3 runs (18 atoms, 17 bands): from 43 s (167 irreducible k-points) to 49 s (97 irreducible k-points) on 4 vCPUs (AMD EPYC), summing to 2.3 min.", "BoltzTraP2, band interpolation and search for valleys (18 atoms, 17 bands, 56 irreducible k-points): 3 s on 4 vCPUs (AMD EPYC).", "Together these used 77 vCPU-minutes."]}}